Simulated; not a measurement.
{"formula": "ScCoAs", "space_group": "Pnma", "property": "plasma frequency and Fermi velocity", "method": {"name": "r²SCAN", "program": "The DFT code and BoltzTraP2 26.3.1", "known_error": "In our tests on 28 metals, its plasma frequencies missed the measured ones by 13% in the median and were mostly too high, most of all in the magnets Fe and FeSn, at 1.7 and 2.6 times the measured."}, "notes": ["BoltzTraP2 interpolated the bands from 495 irreducible k-points. The sums over the Fermi surface are at 300 K, without spin–orbit coupling. The plasma frequency is Drude's, unscreened. All electrons are taken to have one mean free path λ, which isn't calculated. Correlations that make electrons heavier are left out.", "These are the figures of the magnetic order that is given, and can change much with that order.", "The remaining notes are on the crystal's structure and ground state.", "r²SCAN puts the magnetic metals Cr, Fe and Co too low in energy beside many of their compounds, so one that has been made can seem unstable, most of all where that element is among its competing phases.", "r²SCAN can give a metal moments that are too large, or that the real one lacks, and can choose the wrong order."], "caution": "Some of these results are doubtful; see the notes after them.", "values": {"plasma_frequency_eV": 1.12, "rms_fermi_velocity_1e5_m_per_s": 1.99, "resistivity_times_mean_free_path_1e-16_ohm_m2": 90.4, "lowest_plasma_frequency_eV": 0.83, "highest_plasma_frequency_eV": 1.3, "resistivity_times_mean_free_path_along_best_axis_1e-16_ohm_m2": 71.2, "resistivity_times_mean_free_path_along_worst_axis_1e-16_ohm_m2": 133, "spin_polarisation_of_current_percent": 30}, "structure": {"cell": {"a": 6.449, "b": 3.944, "c": 7.106}, "sites": [["Sc", "4c", 0.0086, 0.25, 0.1933], ["Co", "4c", 0.1499, 0.25, 0.5611], ["As", "4c", 0.2764, 0.25, 0.8862]], "relaxed_in": "r²SCAN", "starting_structure": "a calculated one from the Open Quantum Materials Database"}, "ground_state": {"method": "r²SCAN", "program": "dft", "energy_above_hull_meV_per_atom": 133, "magnetic_order": "ferromagnetic"}, "notes_on_the_results": {"notes": ["The plasma frequency is 1.30 eV along b, 1.19 along c and 0.83 along a, with a root mean square of 1.12.", "The resistivity times λ is 71.2 × 10⁻¹⁶ Ω m² along b, 86.0 along c and 133 along a, with a harmonic mean of 90.4.", "The mean plasma frequency is 0.91 eV for the majority spin and 0.66 eV for the minority spin, which add in squares. In these sums the two spins have 0.06 and 0.12 states per eV and atom, with root-mean-square velocities of 2.84 and 1.43 × 10⁵ m/s. With one relaxation time, the current's spin polarisation is 30%, in favour of the majority spin.", "In this method it has few carriers, whose number rests on a slight overlap of the bands, so these figures are only rough."]}, "run_times": {"this_property": ["r²SCAN single point with band energies, 5 runs (12 atoms, 480 k-points, spin-polarised): from 28 s (bands at 208 k-points) to 47 s (bands at 320 k-points) on 16 vCPUs (AMD EPYC), summing to 3.1 min.", "BoltzTraP2, band interpolation and Boltzmann transport, 3 runs (12 atoms): from 4 s (14 bands, 81 irreducible k-points) to 6 s (14 bands, 495 irreducible k-points) on 4 vCPUs (AMD EPYC), summing to 15 s.", "Together these used 50 vCPU-minutes."]}}